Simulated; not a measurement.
{"formula": "AuCrGeSe3", "space_group": "Cmcm", "property": "orbital make-up of the electronic states", "method": {"name": "r²SCAN, with Löwdin's projections of the states", "program": "our DFT code", "known_error": "In our tests on 61 crystals, our DFT code and VASP agreed within 0.05 eV on a centre and 1 point on a share nine times in ten, but another choice of orbitals often changes a share by 10 to 60% of itself, and typically moves a centre by 0.1 eV, or by 0.3 for an early metal's d and 0.7 for a metal's p."}, "notes": ["Our DFT code projects the states on free atoms' orbitals, made orthogonal by Löwdin's method, and our own script averages over energy, so counts and shares are approximate.", "A shell's centre is the mean energy of the middle 80% of its filled states, over all its element's atoms, and its marks are the means around their 10% and 90% points. Its count includes its share of the bonds, so a formally empty shell has one too.", "Energies are from the valence-band top, and states are counted down to −12 eV, or −17 for Cr 3d, Ge 4s, Ge 4p and Se 4p. A shell may have gaps between its marks, so its centre is a mean and needn't be a level. Weight in a distant band can pull a mark far out, and the centre too.", "The shares of the highest filled and the lowest empty state are means over any states that are degenerate with them. Those within 0.3 eV can differ, since a flatter band nearby can outweigh that state.", "The rest of the states lies in shells that aren't named, such as most elements' outer s, or in no orbital, as between the atoms. Most metals' empty p shells aren't projected on, so their neighbours' counts and shares take in part of that weight.", "These states are calculated without spin–orbit coupling, which would split Au 5d and Se 4p.", "The remaining notes are on the crystal's structure and ground state.", "r²SCAN can choose the wrong magnetic order, or give one to a crystal that really has none."], "caution": "The crystal's structure or ground state is in some doubt; see the notes after the results.", "structure": {"cell": {"a": 3.75, "b": 13.601, "c": 10.141}, "sites": [["Au", "4c", 0, 0.3287, 0.25], ["Cr", "4a", 0, 0, 0], ["Ge", "4c", 0, 0.6811, 0.25], ["Se", "4c", 0, 0.0467, 0.25], ["Se", "8f", 0, 0.3736, 0.0152]], "relaxed_in": "r²SCAN", "starting_structure": "a calculated one from the Open Quantum Materials Database"}, "values": {"filled_shells": {"Au 5d": {"electrons_per_atom": 9.5, "centre_eV": -4.26, "lower_mark_eV": -5.6, "upper_mark_eV": -2.3}, "Cr 3d": {"electrons_per_atom": 4.7, "centre_eV": -2.57, "lower_mark_eV": -4.9, "upper_mark_eV": -1.4}, "Ge 4s": {"electrons_per_atom": 1.8, "centre_eV": -7.42, "lower_mark_eV": -10.9, "upper_mark_eV": -1.0}, "Ge 4p": {"electrons_per_atom": 2.1, "centre_eV": null, "lower_mark_eV": null, "upper_mark_eV": -1.5}, "Se 4p": {"electrons_per_atom": 4.5, "centre_eV": -3.33, "lower_mark_eV": -6.1, "upper_mark_eV": -1.2}}, "shares_within_0.3_eV_of_the_valence_band_top_percent": {"Se 4p": 50, "Au 5d": 15, "Ge 4s": 14, "Cr 3d": 9, "Ge 4p": 7, "the rest": 6}, "shares_within_0.3_eV_of_the_conduction_band_bottom_percent": {"Cr 3d": 49, "Se 4p": 26, "Ge 4p": 9, "Au 5d": 2, "Ge 4s": 1, "the rest": 13}, "shares_of_the_highest_filled_state_percent": {"Se 4p": 44, "Au 5d": 21, "Ge 4s": 15, "Ge 4p": 12, "the rest": 7}, "shares_of_the_lowest_empty_state_percent": {"Cr 3d": 63, "Se 4p": 15, "Ge 4p": 9, "Au 5d": 2, "the rest": 11}}, "ground_state": {"method": "r²SCAN", "program": "our DFT code", "energy_above_hull_meV_per_atom": 81, "magnetic_order": "antiferromagnetic"}, "notes_on_the_results": {"notes": ["Part of Ge 4p lies far down, among the s bands, which pull its lower mark down to −11.4 eV, and can pull its centre too, which comes out at −4.49 eV, so neither is given as a value.", "The remaining notes are on the crystal's structure and ground state.", "Without a U, the gap in r²SCAN of a compound with moments on an open d shell can be several times too narrow."]}, "run_times": {"this_property": ["Our DFT code, r²SCAN single point with density of states (24 atoms, 72 k-points, 360-point k-mesh for the density of states, spin-polarised): 1.7 min on 16 vCPUs (AMD EPYC)."]}}